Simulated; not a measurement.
{"formula": "BaGd2NiO5", "space_group": "Immm", "property": "electronic permittivity and Born charges", "method": {"name": "HSE06 perturbation theory, with the ions held, on the structure from r²SCAN+U (U = 2.4 eV on Ni), in its magnetic order and averaged over that order's domains", "program": "dft", "known_error": "In our tests of HSE06 on 15 magnetic insulators, beside four in which it gave no value or didn't finish, the electronic permittivity was typically 6% from the measured one, and no crystal's mean error was much over 10%, except in two compounds of Eu, whose values were 20 and 51% too high."}, "notes": ["The indices and the reflectance, at normal incidence, hold well below the gap and above the vibrations, and the polarisability is by Clausius and Mossotti's relation. A single permittivity is a mean over directions, and the single index and the reflectance follow from the mean electronic permittivity. The principal indices are listed lowest first, and the birefringence is their spread.", "Tensors have x along a and y in the plane of a and b, and a Born tensor is that of the atom at its site's listed position, with a row for each direction of the field. An element's sites are numbered in the structure's order.", "The structure's stability wasn't tested in HSE06.", "The remaining notes are on the crystal's structure and ground state.", "In our tests on oxides, the gap in r²SCAN with a U missed measured ones by 0.5 eV on average, and was about as often too wide as too narrow.", "r²SCAN+U can choose the wrong magnetic order, or give one to a crystal that really has none."], "structure": {"cell": {"a": 3.799, "b": 5.823, "c": 11.474}, "sites": [["Ba", "2a", 0, 0, 0], ["Gd", "4j", 0.5, 0, 0.2969], ["Ni", "2c", 0.5, 0.5, 0], ["O", "2d", 0.5, 0, 0.5], ["O", "8l", 0, 0.2408, 0.3527]], "relaxed_in": "r²SCAN+U (U = 2.4 eV on Ni)", "starting_structure": "a measured one from the Crystallography Open Database"}, "values": {"electronic_permittivity": 4.24, "refractive_index": 2.06, "principal_refractive_indices": [2.043, 2.05, 2.084], "birefringence": 0.041, "reflectance_below_the_gap": 0.12, "electronic_polarisability_Å3_per_formula_unit": 15.7, "electronic_permittivity_tensor": [[4.2, 0, 0], [0, 4.17, 0], [0, 0, 4.34]], "born_charges_e": [{"site": "Ba", "mean": 2.86, "tensor": [[2.79, 0, 0], [0, 3.22, 0], [0, 0, 2.57]]}, {"site": "Gd", "mean": 3.77, "tensor": [[3.67, 0, 0], [0, 3.63, 0], [0, 0, 4.01]]}, {"site": "Ni", "mean": 1.89, "tensor": [[1.85, 0, 0], [0, 1.6, 0], [0, 0, 2.22]]}, {"site": "O1", "mean": -2.33, "tensor": [[-2.49, 0, 0], [0, -1.66, 0], [0, 0, -2.86]]}, {"site": "O2", "mean": -2.49, "tensor": [[-2.37, 0, 0], [0, -2.6, 0.43], [0, 0.48, -2.49]]}]}, "ground_state": {"method": "r²SCAN+U", "program": "dft", "energy_above_hull_meV_per_atom": 0, "magnetic_order": "antiferromagnetic"}, "run_times": {"this_property": ["HSE06 single point (18 atoms, 3×3×3 k-mesh, spin-polarised): 35 s on 16 vCPUs (AMD EPYC).", "HSE06 DFPT permittivity and Born charges with their ground state (18 atoms, 3×3×3 k-mesh, further k-points of its own for the field's response, spin-polarised): 4.2 min on 32 vCPUs (AMD EPYC).", "Together these used 2.4 vCPU-hours."]}}